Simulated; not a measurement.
{"material": "amorphous HfO₂", "defect": "interstitial Ca", "method": "These results are calculated by density functional theory, in the hybrid HSE06 unless a key names another functional. The film is modelled by 6 periodic cells, with no surface, which were chosen from 12 for a low energy and a wide gap. First the learned potential PET-MAD-S 1.6 quenched them from the melt at about 70 K/ps, with springs to keep hot anions from pairing. r²SCAN then aged each by keeping whichever of over 100 local disturbances lowered it, and r²SCAN+rVV10 relaxed it to zero stress. Plain r²SCAN then relaxed its atoms once more. Each site is a random hollow of a cell. The film only relaxes about the defect, and isn't melted or annealed with it, so an impurity that was there during growth may be bonded otherwise. The search can move the defect by a bond or more, and to another place at each charge. Our plane-wave PAW DFT code relaxed each charge at fixed volume and spin, first in r²SCAN (500 eV) from distorted starts and from the neighbouring charges' structures, and then in HSE06 (450 eV) from the best of those, at Γ. Spin–orbit coupling and zero-point motion are left out. Charged cells have Kumagai and Oba's correction, and vertical levels that of Gake et al., both in our own code, with the film's dielectric constants from perturbation theory in r²SCAN, at Γ in one to three of its cells. A carrier that is trapped away from the defect gets a point charge of its own, even in a neutral cell. Where such a neutral has one pair and no spin, the defect's point charge is shifted by the dipole of the ions' moves. With a distant carrier the correction is rough, and can be off by more than the error stated below.", "known_error": "In our tests, mostly on vacancies, H and main-group guests in oxides and nitrides, a site's thermodynamic level in HSE06 moved by 0.05 eV in VASP at the same structures (root mean square), by 0.2 in a cell four times as large, and by 0.2 with 60% more starts, which moved a mean of six sites by 0.1. Most hardly moved, and a few by 1 eV or more. Those starts moved HSE06's vertical levels by 0.4 eV, and formation energies in both HSE06 and r²SCAN by 0.2, apart from two sites in Si₃N₄. Where we compared them, HSE06's gaps of such cells lay from about 1.5 eV under measured ones (SiO₂ and AlN) to about 1 over (Nb₂O₅), so whether a level near an edge is in a real film's gap isn't settled.", "check_against_measurements": "In HSE06, eleven vertical levels in amorphous oxides were 0.9 eV from measured absorption, photoemission and detrapping energies (root mean square), which misses our bar of 0.6, though an absorption also has the attraction that these leave out. The error in a change was 1.2 eV, against 2.1 for predicting none. HSE06's thermodynamic levels in two silicate glasses failed against redox potentials in melts: under 80% of pairs were in order, and changes were worse than predicting none. A melt compensates each charge and these cells don't, and the errors follow the defect's charge, by about 1 eV for each unit.", "definitions": "A level is the Fermi level at which two relaxed charges are equal in energy, whatever barrier lies between them. A vertical level keeps the atoms of its first charge, and has no attraction between electron and hole. Each method's edges are its own highest filled and lowest empty levels of the same cell with nothing added. They can be tail states, and they and the film's own traps can lie on the miscoordinated atoms that a fast quench leaves. U is the level at which a charge gains an electron less that at which it loses one. It is given only at sites where every carrier is on or beside the defect, and the spin on the Ca changes in both steps with no bond between anions made or broken, so its mean needn't be the difference of the mean levels. A carrier counts as spread if under about half of it lies in a sphere of 15 atoms' volume. So small a cell can't hold a shallow, hydrogen-like state. A state with no unpaired electron is spin-restricted. Each method has its own state of each charge, which is the lowest that it found before any correction, except that one with a spread carrier has to be 0.7 eV lower to count, and one with a carrier trapped elsewhere 0.5 eV. Charges that weren't tried can be lower, as the film itself can trap further carriers. A bond is any contact within 0.45 Å of the covalent radii's sum that no third atom bridges at over 80°. But two cations, or two anions, that have two N or O neighbours in common count as bonded only if they share a filled orbital near the gap. Formation energies have the Fermi level at the method's own valence edge, and exchange atoms with fcc Ca. They leave out what the glass itself gained, where undoing the defect shows a gain. If the Ca held all the change, its formal valence would be the charge. An atom's spin or share is that in its Voronoi cell. Where a state lists contacts between the film's cations, two that have an N or O neighbour in common appear only if they share a filled orbital near the gap. A real bond can be missing from that list.", "charges_tried": ["+2", "+1", "0"], "site": "5 of 6", "place_angstrom": [8.03, 5.59, 2.91], "the_host_cells_atoms_by_number_of_bonds_in_r2scan": {"Hf": {"5": 1, "6": 17, "7": 16, "8": 1, "9": 1}, "O": {"2": 2, "3": 48, "4": 22}}, "structure_before_relaxing_made_from_the_r2scan_host": {"lattice_angstrom": [[11.121, 0.202, -0.323], [0.203, 11.042, -0.149], [-0.323, -0.149, 10.817]], "positions_angstrom": {"Hf1": [4.98, 5.27, 3.17], "Hf2": [10.66, 5.91, 9.07], "Hf3": [10.78, 9.32, 4.62], "Hf4": [8.72, 0.39, 9.89], "Hf5": [2.32, 7.56, 9.04], "Hf6": [1.1, 0.61, 3.82], "Hf7": [5.89, 2.84, 9.09], "Hf8": [9.4, 3.11, 7.99], "Hf9": [2.0, 3.44, 8.98], "Hf10": [10.93, 4.09, 4.29], "Hf11": [3.6, 10.79, 1.56], "Hf12": [7.27, 9.58, 3.83], "Hf13": [7.41, 6.51, 8.43], "Hf14": [3.95, 2.83, 0.96], "Hf15": [3.06, 3.45, 5.33], "Hf16": [5.07, 8.08, 0.46], "Hf17": [4.77, 7.04, 6.09], "Hf18": [9.9, 5.91, 1.85], "Hf19": [1.32, 6.04, 6.31], "Hf20": [1.15, 1.34, 0.29], "Hf21": [9.69, 2.65, 1.61], "Hf22": [2.74, 8.35, 3.7], "Hf23": [10.43, 8.99, 8.41], "Hf24": [6.66, 0.23, 1.15], "Hf25": [2.11, 5.66, 0.87], "Hf26": [8.87, 1.4, 5.24], "Hf27": [3.83, 10.67, 5.91], "Hf28": [0.79, 0.04, 7.75], "Hf29": [7.2, 9.42, 6.94], "Hf30": [5.41, 1.33, 4.02], "Hf31": [8.52, 8.48, 0.38], "Hf32": [6.93, 5.32, 0.62], "Hf33": [4.43, 10.72, 9.2], "Hf34": [6.43, 3.91, 5.71], "Hf35": [0.59, 8.79, 1.26], "Hf36": [8.18, 6.65, 5.09], "O37": [8.67, 4.35, 1.07], "O38": [10.14, 7.97, 1.64], "O39": [5.57, 1.1, 10.1], "O40": [9.6, 5.77, 3.84], "O41": [1.12, 7.64, 5.08], "O42": [0.56, 7.69, 10.29], "O43": [5.56, 6.47, 1.66], "O44": [5.19, 10.17, 0.38], "O45": [9.01, 8.42, 4.2], "O46": [1.25, 2.38, 4.8], "O47": [3.94, 3.25, 9.78], "O48": [5.96, 7.8, 7.59], "O49": [0.91, 9.47, 3.23], "O50": [6.46, 4.76, 9.46], "O51": [1.7, 5.43, 9.55], "O52": [2.92, 0.15, 7.9], "O53": [0.31, 6.98, 7.92], "O54": [10.58, -0.02, 9.11], "O55": [3.12, 10.57, 3.61], "O56": [3.07, 6.75, 7.3], "O57": [9.07, 7.45, 9.44], "O58": [3.5, 6.95, 0.02], "O59": [9.49, 2.67, 3.74], "O60": [3.82, 1.52, 5.39], "O61": [0.0, 3.83, 8.78], "O62": [4.81, 3.33, 3.99], "O63": [5.56, 10.47, 4.6], "O64": [1.73, 7.18, 2.15], "O65": [0.06, 5.55, 0.54], "O66": [4.97, 1.23, 2.02], "O67": [7.13, 9.21, 1.81], "O68": [4.55, 5.03, 5.66], "O69": [10.21, 1.58, 6.78], "O70": [8.44, 3.38, 6.28], "O71": [6.57, 8.01, 5.03], "O72": [6.51, 7.24, 10.26], "O73": [10.36, 2.31, -0.39], "O74": [5.53, 10.49, 7.42], "O75": [10.8, 5.14, 6.0], "O76": [7.87, 2.03, 8.84], "O77": [2.0, 3.34, 0.27], "O78": [7.16, 0.42, 3.14], "O79": [8.53, 7.67, 6.91], "O80": [7.39, 10.06, 10.35], "O81": [1.75, 4.89, 4.66], "O82": [3.7, 8.69, 5.56], "O83": [8.36, -1.0, 8.35], "O84": [6.99, 5.67, 6.59], "O85": [2.42, 1.56, 2.18], "O86": [3.38, 4.58, 2.01], "O87": [4.05, 6.82, 4.01], "O88": [1.18, 1.61, 9.02], "O89": [6.84, 5.29, 4.09], "O90": [5.77, 3.83, 1.31], "O91": [3.92, 8.78, 2.04], "O92": [2.39, 3.99, 7.09], "O93": [8.87, 5.04, 8.53], "O94": [8.27, 1.39, 0.86], "O95": [10.12, 9.84, -0.04], "O96": [8.08, 10.58, 5.48], "O97": [11.11, 1.24, 1.8], "O98": [1.44, 9.28, 8.47], "O99": [1.82, 10.35, 0.72], "O100": [5.49, 3.0, 7.24], "O101": [10.67, 9.74, 6.53], "O102": [1.69, 10.79, 5.66], "O103": [6.91, 2.06, 5.01], "O104": [10.45, 11.26, 4.11], "O105": [3.31, 0.96, -0.1], "O106": [8.13, 6.72, 1.45], "O107": [3.96, 8.71, 9.39], "O108": [11.02, 4.19, 2.27], "Ca109": [8.03, 5.59, 2.91]}}, "gap_in_hse06_ev": 5.72, "gap_in_r2scan_ev": 4.56, "levels": [{"charges": "+2/+1", "above_valence_edge_in_hse06_ev": 4.79, "below_conduction_edge_in_hse06_ev": 0.93, "above_valence_edge_in_r2scan_ev": 3.9, "notes_on_hse06": ["Here a carrier lies mainly on the film's atoms beyond the defect's first neighbours at charge +1, in a trap that the film has anyway or that the defect made."]}, {"charges": "+1/0", "above_valence_edge_in_hse06_ev": 4.37, "below_conduction_edge_in_hse06_ev": 1.35, "above_valence_edge_in_r2scan_ev": 3.66, "notes_on_hse06": ["Here a carrier lies mainly on the film's atoms beyond the defect's first neighbours at charge +1 and 0, in a trap that the film has anyway or that the defect made."]}, {"charges": "+2/0", "above_valence_edge_in_hse06_ev": 4.58, "below_conduction_edge_in_hse06_ev": 1.14, "above_valence_edge_in_r2scan_ev": 3.78, "notes_on_hse06": ["Here a carrier lies mainly on the film's atoms beyond the defect's first neighbours at charge 0, in a trap that the film has anyway or that the defect made."]}], "states_in_hse06": [{"charge": "+2", "unpaired_electrons": 0, "lowest_of_the_charges_tried_at_fermi_levels": "below 4.58 eV", "formation_energy_in_r2scan_ev": -7.24, "correction_included_in_hse06_ev": 0.75, "bonds_of_the_added_Ca": "O at 2.27, O at 2.28, O at 2.29, O at 2.31, O at 2.33, O at 2.66, O at 2.69 Å", "unpaired_electrons_tried_in_either_method": [0], "starts": {"HSE06": 1, "r²SCAN": 7}, "largest_force_ev_per_angstrom": 0.016, "relaxed_positions_of_atoms_that_moved_over_0.15_angstrom": {"Hf20": [1.21, 1.23, 0.13], "Hf21": [9.94, 2.74, 1.38], "Hf30": [5.24, 1.27, 4.05], "Hf34": [6.42, 3.9, 5.9], "O37": [8.58, 4.34, 1.25], "O62": [4.46, 3.22, 3.69], "O73": [10.41, 2.38, -0.53], "O89": [6.79, 5.03, 4.03], "O103": [6.79, 2.21, 4.82], "Ca109": [7.37, 3.14, 2.81]}}, {"charge": "+1", "unpaired_electrons": 1, "carriers": "some trapped elsewhere in the film", "formation_energy_in_r2scan_ev": -3.34, "correction_included_in_hse06_ev": 0.34, "bonds_of_the_added_Ca": "O at 2.29, O at 2.29, O at 2.31, O at 2.31, O at 2.40, O at 2.61, O at 2.67 Å", "atoms_with_most_spin": [{"atom": "Hf21", "spin": 0.34, "from_the_added_atom_angstrom": 2.9, "bonds": "O at 1.99, O at 2.07, O at 2.08, O at 2.16, O at 2.19, O at 2.45 Å"}, {"atom": "Hf20", "spin": 0.28, "from_the_added_atom_angstrom": 5.8, "bonds": "O at 2.15, O at 2.19, O at 2.19, O at 2.20, O at 2.25, O at 2.28, O at 2.32, O at 2.45 Å"}], "unpaired_electrons_tried_in_either_method": [1], "starts": {"HSE06": 2, "r²SCAN": 14}, "largest_force_ev_per_angstrom": 0.036, "relaxed_positions_of_atoms_that_moved_over_0.15_angstrom": {"Hf21": [10.05, 2.73, 1.36], "Hf30": [5.27, 1.27, 4.05], "O62": [4.53, 3.24, 3.78], "O70": [8.37, 3.25, 6.37], "O73": [10.32, 2.34, -0.65], "O89": [6.83, 5.03, 4.01], "O97": [11.05, 1.06, 1.74], "O103": [6.85, 2.21, 4.79], "Ca109": [7.48, 3.09, 2.75]}}, {"charge": "0", "unpaired_electrons": 0, "carriers": "some trapped elsewhere in the film", "lowest_of_the_charges_tried_at_fermi_levels": "above 4.58 eV", "formation_energy_in_r2scan_ev": 0.32, "correction_included_in_hse06_ev": 0.04, "bonds_of_the_added_Ca": "O at 2.21, O at 2.23, O at 2.27, O at 2.32, O at 2.32, O at 2.58, O at 2.63 Å", "trapped_pairs": [{"what": "a pair of electrons", "mainly_on": [{"atom": "Hf36", "share": 0.24, "from_the_added_atom_angstrom": 4.9, "bonds": "O at 2.06, O at 2.08, O at 2.12, O at 2.15, O at 2.24, O at 2.58 Å"}, {"atom": "Hf19", "share": 0.23, "from_the_added_atom_angstrom": 6.7, "bonds": "O at 1.98, O at 2.03, O at 2.05, O at 2.07, O at 2.30 Å"}, {"atom": "Hf3", "share": 0.15, "from_the_added_atom_angstrom": 6.2, "bonds": "O at 1.98, O at 2.03, O at 2.05, O at 2.11, O at 2.25, O at 2.80 Å"}]}], "other_minima": [{"uncorrected_energy_over_this_in_hse06_ev": 0.57, "unpaired_electrons": 2}], "unpaired_electrons_tried_in_either_method": [0, 2], "starts": {"HSE06": 2, "r²SCAN": 30}, "largest_force_ev_per_angstrom": 0.044, "relaxed_positions_of_atoms_that_moved_over_0.15_angstrom": {"Hf8": [9.5, 2.98, 8.0], "Hf10": [10.74, 4.1, 4.33], "Hf14": [3.86, 2.9, 1.15], "Hf15": [2.92, 3.47, 5.26], "Hf18": [10.37, 6.23, 1.94], "Hf19": [0.86, 6.39, 6.2], "Hf21": [9.9, 2.81, 1.37], "Hf22": [2.87, 8.53, 3.79], "Hf23": [10.22, 9.0, 8.29], "Hf25": [2.06, 5.69, 0.72], "Hf30": [5.19, 1.26, 4.05], "Hf34": [6.57, 3.97, 5.84], "Hf36": [8.85, 6.79, 5.29], "O37": [8.39, 4.08, 1.17], "O38": [10.11, 8.31, 1.77], "O40": [9.5, 5.72, 3.66], "O41": [1.38, 7.88, 5.0], "O42": [0.78, 7.4, 10.5], "O43": [5.68, 6.55, 1.77], "O48": [5.93, 7.64, 7.61], "O49": [1.06, 9.54, 3.14], "O52": [2.85, 0.05, 7.99], "O53": [0.22, 7.0, 8.04], "O54": [10.44, 0.09, 8.98], "O55": [3.28, 10.68, 3.58], "O56": [2.91, 6.79, 7.17], "O58": [3.62, 6.8, -0.09], "O60": [3.82, 1.59, 5.52], "O61": [0.07, 3.82, 8.52], "O62": [4.32, 3.19, 3.6], "O64": [1.27, 6.91, 2.19], "O65": [-0.03, 5.3, 0.48], "O68": [4.6, 4.97, 5.5], "O70": [8.46, 3.18, 6.28], "O71": [6.62, 8.09, 5.16], "O73": [10.42, 2.42, -0.53], "O75": [10.31, 5.36, 5.93], "O79": [8.61, 7.86, 7.11], "O81": [1.47, 4.92, 4.93], "O83": [8.23, -0.91, 8.32], "O84": [7.31, 5.7, 6.5], "O86": [3.32, 4.77, 1.93], "O89": [6.71, 4.77, 3.92], "O91": [3.64, 8.72, 1.88], "O92": [2.68, 3.55, 7.15], "O95": [10.25, 9.67, -0.33], "O98": [1.26, 9.22, 8.57], "O100": [5.63, 3.05, 7.35], "O103": [6.75, 2.18, 4.84], "O106": [8.58, 6.56, 1.14], "Ca109": [7.27, 2.97, 2.73]}}]}